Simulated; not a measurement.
{"what": "The passage of one Ta atom through monolayer 1T-TiS₂ with two S vacancies, one in each face and as close as they can be.", "series": ["Metals through monolayer 1T-TiS₂ with two S vacancies, one in each face and as close as they can be (the metal changes)", "Ta through openings in monolayer 1T-TiS₂ (the opening changes)", "Ta through sheets with two chalcogen vacancies, one in each face and as close as they can be (the sheet changes)"], "method": "Plane-wave PAW DFT in our DFT code, with a smooth cutoff about 360 eV, Gaussian smearing of 0.05 eV, a dipole correction and a search for lower electronic states at each minimum and top. Structures, and every value that names no other method, are from r²SCAN+rVV10 on a shifted 2×2 k-mesh, at its own lattice constant. The values of HSE06+rVV10, rev-vdW-DF2, RPBE are single points at those structures, and not their own minima or saddles. HSE06's rVV10 has our DFT code's own fitted damping. RPBE has no dispersion. Each value under energies includes the change that r²SCAN+rVV10 gave on a shifted 4×4 k-mesh. The periodic cell is neutral, with one guest, and the sheet free-standing, with no substrate, metal film or field. Energies are static, with no zero-point or thermal terms, and with collinear spin and no spin–orbit coupling.", "search": "The learned potential PET-MAD-S 1.6 proposed the structures: it dropped the atom on up to ten spots of each face (or of one, where they're alike) and put it at 16 random places in the sheet, all within 3.2 Å of the defect's middle, and relaxed 12 ways through, of which 3 had their minima relaxed in DFT. The minima and tops given here were then relaxed in r²SCAN+rVV10, with every atom free and the cell fixed, the tops by a climbing elastic band. The atom was also dropped into the widest channel in r²SCAN+rVV10 itself. The path is the lowest over all those hops, which may be joined through copies by symmetry. Hops that looked far lower than the highest weren't climbed. No path was tried on which the atom stays behind in place of one of the sheet's, so a lower route may exist.", "lab_check": "The barriers are unchecked, as we found no measured one for a metal's passage through a known opening. Against related measurements, mostly on supported sheets or bulk crystals, r²SCAN+rVV10 missed two of our marks. Taking a top under the free atom's energy plus 0.3 eV as passable, it gave 4 of 5 reported outcomes (3 of them inferred with DFT's help), but not the only one that was blocked, Au at bilayer silica. For K on graphene it gave a binding 46% (0.46 eV) stronger, and a height just over 7% lower, than those on graphite, against marks of 25% and 7%. It met our marks on 6 bond lengths in graphene's holes (1.2% off on average; 4 are EXAFS fits of N-doped carbon powders) and on adatoms' sites and magnetism (5 of 6 right, but not Co's site).", "known_errors": "The search can miss a lower path or minimum. A second one, with other random starts and twice the effort, moved 5 of 58 random cases' barriers by over 0.1 eV: one down by 0.4 eV (53%), and four up by 8 to 14%. Another learned potential led DFT to a barrier over 0.1 eV lower in 2 of 27 (by 4 to 5%), and to such a deeper minimum in 1 of 28 (by 7% of its binding). Cells about twice as large moved 10 barriers by 0.05 eV on average (1.5% of their mean, but 45% of the smallest), and their binding energies by up to 7%, though the cases that depend most on the k-mesh weren't among them. In 4 cases VASP, on the same structures, differed by up to 0.02 eV in the barrier (at most 8%) and up to 0.13 eV in the binding energy (29% of that one).", "definitions": "A minimum counts if the guest has pulled none of the sheet's atoms from its place and lies within 4.0 Å of the defect's axis, or else only where no other was found. A landing is the lowest such one that an atom dropped from that side relaxed into, which can lie within the sheet, or at which the proposed paths stopped at over 1.9 Å from the middle on that side, if the way from there has the same top. A barrier is the path's top over that landing, so it leaves out the energy to get away again afterwards. The binding energy is the free atom's and the empty sheet's, less that of the deepest minimum that counts, which needn't lie on the path. A height is over the sheet's middle plane, as that lies about the atom. The solid metal is bcc Ta.", "empty_sheet": {"cell": "Ti16S30", "unstrained_lattice_constant_A": 3.411, "faces_are_alike": true, "widest_straight_channel_radius_to_the_nuclei_A": 2.22, "cell_moment_muB": {"r²SCAN+rVV10": 4.0, "HSE06+rVV10": 4.0, "rev-vdW-DF2": 3.29, "RPBE": 3.78}, "work_function_of_the_upper_face_eV": 5.61, "about": "This is the lowest form that was found from starts near the plain cut. One whose atoms have hopped to other sites could be lower.", "largest_move_as_the_opening_relaxed_A": 0.51}, "free_atom_moment_muB": {"r²SCAN+rVV10": 3.0, "HSE06+rVV10": 3.0, "rev-vdW-DF2": 3.0, "RPBE": 3.0}, "outcome": "A trap lies on the path, out of which the atom has to climb about 1.9 eV in r²SCAN+rVV10, more than the barrier from above. In r²SCAN+rVV10 the cell's moment is 0 μB at the upper landing and 5 at the top, so the barrier assumes that the spin changes freely on the way. In its deepest minimum the guest has opened a bond of the sheet, and pushed one Ti 2.0 Å from its site. That minimum still counts, as each atom keeps at least half of its bonds.", "energies": {"barrier_from_above_eV": {"r²SCAN+rVV10": 1.1, "HSE06+rVV10": 0.84, "rev-vdW-DF2": 1.22, "RPBE": 1.32}, "top_over_the_free_atom_eV": {"r²SCAN+rVV10": -5.19, "HSE06+rVV10": -5.27, "rev-vdW-DF2": -5.34, "RPBE": -4.39}, "top_over_the_deepest_minimum_eV": {"r²SCAN+rVV10": 1.79, "HSE06+rVV10": 1.78, "rev-vdW-DF2": 1.76, "RPBE": 2.0}, "top_over_the_solid_metal_eV": {"r²SCAN+rVV10": 3.12}, "deepest_minimum_over_an_adatom_on_the_perfect_sheet_eV": {"HSE06+rVV10": -0.92, "rev-vdW-DF2": -0.35, "RPBE": -0.44}, "top_over_an_adatom_on_the_perfect_sheet_eV": {"r²SCAN+rVV10": 1.32, "HSE06+rVV10": 0.86, "rev-vdW-DF2": 1.4, "RPBE": 1.55}}, "landing_from_above": {"height_A": 1.95, "nearest_neighbours_A": {"S": [2.32, 2.37, 2.44], "Ti": [2.6, 2.75, 3.22]}, "guest_hirshfeld_moment_muB": 0.05, "guest_bader_charge_e": 1.09, "sheet_bonds_opened": ["S–Ti from 2.51 to 4.20 Å"], "sheet_bonds_made": ["S–Ti from 4.42 to 2.51 Å"], "largest_move_of_a_sheet_atom_A": 1.88, "cell_moment_muB": {"r²SCAN+rVV10": 0.01, "HSE06+rVV10": 1.0, "rev-vdW-DF2": 0.13, "RPBE": 0.06}, "about_the_moments": "On the finer k-mesh r²SCAN+rVV10 gives the cell 3.0 μB, so these moments, and the splitting of any levels, come partly from the coarser one.", "work_function_of_the_upper_face_eV": 5.13}, "deepest_minimum": {"height_A": -0.13, "nearest_neighbours_A": {"S": [2.42, 2.45, 2.47, 2.47, 2.51, 2.59], "Ti": [2.79, 2.89, 3.04]}, "guest_hirshfeld_moment_muB": 0.02, "guest_bader_charge_e": 1.81, "sheet_bonds_opened": ["S–Ti from 2.30 to 4.85 Å", "S–Ti from 2.49 to 3.02 Å", "S–Ti from 2.51 to 4.01 Å", "S–Ti from 2.48 to 3.13 Å", "S–Ti from 2.51 to 3.85 Å"], "sheet_bonds_made": ["S–Ti from 4.40 to 2.78 Å", "S–Ti from 3.79 to 2.31 Å"], "largest_move_of_a_sheet_atom_A": 1.97, "cell_moment_muB": {"r²SCAN+rVV10": 3.0, "HSE06+rVV10": 3.0, "rev-vdW-DF2": 0.95, "RPBE": 2.95}, "about_the_moments": "On the finer k-mesh r²SCAN+rVV10 gives the cell 5.0 μB, so these moments, and the splitting of any levels, come partly from the coarser one.", "work_function_of_the_upper_face_eV": 5.46}, "top_of_the_path": {"height_A": 0.19, "nearest_neighbours_A": {"S": [2.42, 2.45, 2.55, 2.58], "Ti": [2.74, 2.75, 2.99]}, "guest_hirshfeld_moment_muB": 1.27, "guest_bader_charge_e": 1.16, "sheet_bonds_opened": ["S–Ti from 2.51 to 3.04 Å"], "sheet_bonds_made": ["S–Ti from 3.79 to 2.78 Å"], "largest_move_of_a_sheet_atom_A": 0.95, "cell_moment_muB": {"r²SCAN+rVV10": 5.0, "HSE06+rVV10": 5.0, "rev-vdW-DF2": 1.03, "RPBE": 4.98}, "work_function_of_the_upper_face_eV": 5.49, "energy_of_bending_the_sheet_alone_eV": 2.06}, "lower_minimum_with_an_atom_of_the_sheet_out_of_its_place": {"under_the_deepest_that_counts_eV": 0.19, "height_A": 1.65, "from_the_axis_A": 1.04, "nearest_neighbours_A": {"S": [2.25, 2.3, 2.34, 2.36], "Ti": [2.71, 3.18, 3.19]}, "sheet_bonds_opened": ["S–Ti from 2.49 to 4.09 Å", "S–Ti from 2.30 to 3.97 Å", "S–Ti from 2.51 to 4.67 Å", "S–Ti from 2.51 to 4.80 Å", "S–Ti from 2.42 to 4.75 Å"], "sheet_bonds_made": ["S–Ti from 4.40 to 2.54 Å", "S–Ti from 3.79 to 2.31 Å", "S–Ti from 4.51 to 2.54 Å"]}, "path": {"about": "From above to below, in r²SCAN+rVV10, without the finer mesh. Energies count from the landing from above, and the images' include the smearing's entropy.", "steps": [{"minimum_eV": 0.0, "height_A": 1.95, "nearest_neighbours_A": {"S": [2.32, 2.37, 2.44], "Ti": [2.6, 2.75, 3.22]}}, {"hop": "climbed", "top_eV": 0.56, "images_height_A": [1.95, 1.62, 1.11, 0.74, 0.57, 0.33, 0.39], "images_eV": [0.0, 0.57, 0.06, -0.09, -0.29, -0.44, -0.52], "images_cell_moment_muB": [0.0, 1.0, 3.0, 5.0, 5.0, 5.0, 5.0]}, {"minimum_eV": -0.52, "height_A": 0.39, "nearest_neighbours_A": {"S": [2.29, 2.35, 2.44, 2.52, 2.55], "Ti": [2.81, 2.86, 3.25, 3.41]}}, {"hop": "climbed", "top_eV": 0.53, "images_height_A": [0.39, 0.64, 1.13, 1.05, 1.11, 1.11, 1.09, 1.06, 1.5], "images_eV": [-0.52, -0.25, 0.28, 0.53, 0.13, 0.04, -0.14, -0.6, -0.79], "images_cell_moment_muB": [5.0, 5.0, 5.0, 5.0, 5.0, 5.0, 5.0, 5.0, 5.0]}, {"minimum_eV": -0.79, "height_A": 1.5, "nearest_neighbours_A": {"S": [2.29, 2.39, 2.42, 2.54, 2.7], "Ti": [2.76, 2.78, 2.88, 3.18]}}, {"hop": "climbed", "top_eV": 0.01, "images_height_A": [1.5, 1.1, 1.14, 1.21, 1.02, 0.96, 0.69, 0.19, -0.44], "images_eV": [-0.79, -0.62, -0.45, -0.16, -0.29, -0.02, 0.01, -0.05, -0.55], "images_cell_moment_muB": [5.0, 5.0, 5.0, 5.0, 5.0, 5.0, 5.0, 3.0, 5.0], "its_dips_relaxed": [{"minimum_eV": -0.31, "height_A": 1.03, "nearest_neighbours_A": {"S": [2.26, 2.4, 2.52, 2.52, 2.61], "Ti": [2.76, 2.82, 3.03, 3.19]}}]}, {"minimum_eV": -0.55, "height_A": -0.44, "nearest_neighbours_A": {"S": [2.22, 2.42, 2.47, 2.52, 2.52], "Ti": [2.83, 2.94, 3.19, 3.35]}}, {"hop": "climbed", "top_eV": 1.12, "images_height_A": [-0.44, -0.05, 0.43, 0.54, 0.19, -0.08, 0.03, 0.11], "images_eV": [-0.55, -0.32, 0.35, 0.72, 1.12, 1.08, 1.09, 1.07], "images_cell_moment_muB": [5.0, 5.0, 5.0, 5.0, 5.0, 5.0, 5.0, 5.0]}, {"minimum_eV": 1.07, "height_A": 0.11, "nearest_neighbours_A": {"S": [2.44, 2.51, 2.54, 2.61], "Ti": [2.64, 2.66, 3.27, 3.32]}}, {"hop": "climbed", "top_eV": 1.12, "images_height_A": [0.11, -0.19, -0.51, -0.57, -0.45, -0.33, 0.15, 0.44], "images_eV": [1.07, 1.12, 0.9, 0.69, 0.53, 0.02, -0.42, -0.54], "images_cell_moment_muB": [5.0, 5.0, 5.0, 5.0, 5.0, 5.0, 5.0, 5.0]}, {"minimum_eV": -0.55, "height_A": 0.44, "nearest_neighbours_A": {"S": [2.22, 2.42, 2.47, 2.52, 2.52], "Ti": [2.83, 2.94, 3.19, 3.35]}}, {"hop": "climbed", "top_eV": 0.42, "images_height_A": [0.44, 0.38, 0.49, 1.4, -0.34, -0.24, -0.4, -0.49, -0.56], "images_eV": [-0.54, 0.42, -0.12, -0.32, -0.19, -0.35, -0.09, -0.31, -0.59], "images_cell_moment_muB": [5.0, 5.0, 5.0, 5.0, 5.0, 5.0, 5.0, 5.0, 5.0], "its_dips_relaxed": [{"minimum_eV": -0.86, "height_A": 1.65, "nearest_neighbours_A": {"S": [2.25, 2.3, 2.34, 2.36], "Ti": [2.71, 3.18, 3.19]}}, {"minimum_eV": -0.51, "height_A": -0.39, "nearest_neighbours_A": {"S": [2.29, 2.35, 2.44, 2.52, 2.55], "Ti": [2.81, 2.86, 3.26, 3.4]}}]}, {"minimum_eV": -0.59, "height_A": -0.56, "nearest_neighbours_A": {"S": [2.37, 2.39, 2.4, 2.42, 2.47], "Ti": [2.81, 2.94, 3.17, 3.29]}}, {"hop": "climbed", "top_eV": -0.17, "images_height_A": [-0.56, -0.56, -0.63, -0.83, -1.08, -1.26], "images_eV": [-0.59, -0.56, -0.33, -0.23, -0.17, -0.31], "images_cell_moment_muB": [5.0, 5.0, 5.0, 5.0, 5.0, 3.0]}, {"minimum_eV": -0.31, "height_A": -1.26, "nearest_neighbours_A": {"S": [2.31, 2.34, 2.35, 2.43], "Ti": [2.72, 2.81, 2.86]}}, {"hop": "climbed", "top_eV": 0.33, "images_height_A": [-1.26, -2.18, -2.2, -2.12, -1.95], "images_eV": [-0.31, -0.22, 0.34, 0.25, 0.03], "images_cell_moment_muB": [3.0, 3.0, 1.0, 1.0, 0.9]}, {"minimum_eV": 0.0, "height_A": -1.95, "nearest_neighbours_A": {"S": [2.32, 2.37, 2.44], "Ti": [2.6, 2.75, 3.22]}}], "crosses_this_far_from_the_axis_A": 0.0, "higher_paths_tops_eV": [1.29, 1.39]}, "structures": {"about": "Cartesian positions in Å, from r²SCAN+rVV10, of the guest and of 24 of the sheet's atoms about its way.", "cell": [[13.645, 0.0, 0.0], [-6.822, 11.817, 0.0], [0.0, 0.0, 17.0]], "empty": ["Ti -1.10 1.92 0.00", "S -0.89 3.58 1.48", "S -2.65 2.56 -1.48", "Ti 2.64 -4.57 0.00", "Ti 1.10 -1.92 0.00", "S 2.65 -2.56 1.48", "S 0.89 -3.58 -1.48", "Ti 2.85 1.65 -0.14", "S 4.23 0.52 1.38", "S 2.38 -0.47 -1.25", "Ti 0.89 4.48 -0.01", "S 2.57 3.41 1.38", "S 0.79 2.30 -1.25", "Ti 4.32 -1.47 -0.01", "S 4.27 -3.44 -1.43", "S 4.38 2.52 -1.50", "S -4.38 -2.52 1.50", "Ti -4.32 1.47 0.01", "S -2.38 0.47 1.25", "S -4.23 -0.52 -1.38", "Ti -0.89 -4.48 0.01", "Ti -2.85 -1.65 0.14", "S -0.79 -2.30 1.25", "S -2.57 -3.41 -1.38"], "landing_from_above": ["Ta 1.87 -0.32 1.51", "Ti -1.10 1.69 0.20", "S -0.86 3.47 1.56", "S -2.65 2.41 -1.25", "Ti 2.55 -4.59 -0.07", "Ti 1.55 -1.65 -0.71", "S 2.59 -2.52 1.34", "S 0.79 -3.68 -1.55", "Ti 2.61 1.42 -0.48", "S 4.10 0.47 1.33", "S 2.93 -0.42 -2.02", "Ti 0.85 4.46 -0.01", "S 2.46 3.20 1.29", "S 0.63 2.30 -1.35", "Ti 4.36 -1.51 -0.16", "S 4.30 -3.54 -1.46", "S 4.41 2.50 -1.51", "S -4.36 -2.51 1.64", "Ti -4.41 1.51 0.28", "S -2.68 0.60 1.71", "S -4.24 -0.48 -1.19", "Ti -0.84 -4.79 -0.14", "Ti -2.89 -1.36 0.36", "S -0.29 -0.68 0.45", "S -2.42 -3.23 -1.02"], "deepest_minimum": ["Ta 0.01 -1.89 -0.05", "Ti -0.74 1.86 -0.64", "S -0.86 3.34 1.10", "S -2.69 2.42 -1.64", "Ti 2.58 -4.57 -0.05", "Ti 2.42 -2.06 -1.46", "S 2.25 -2.31 0.93", "S 0.76 -3.57 -1.67", "Ti 2.64 1.80 -0.40", "S 3.93 0.56 1.21", "S 1.16 -0.05 -1.31", "Ti 0.80 4.56 -0.20", "S 2.41 3.36 1.24", "S 0.98 2.87 -1.87", "Ti 4.55 -1.46 0.29", "S 4.33 -3.34 -1.36", "S 4.36 2.60 -1.58", "S -4.47 -2.60 1.95", "Ti -4.58 1.57 -0.13", "S -1.17 0.07 0.86", "S -4.05 -0.58 -0.92", "Ti -0.99 -4.70 0.51", "Ti -2.75 -1.69 0.75", "S -0.89 -2.79 2.00", "S -2.09 -3.08 -0.96"], "top_of_the_path": ["Ta 0.35 -0.01 0.10", "Ti -1.27 2.20 0.20", "S -0.93 3.79 1.73", "S -2.72 2.63 -1.44", "Ti 2.57 -4.71 0.05", "Ti 1.58 -2.31 -0.73", "S 2.54 -2.54 1.38", "S 0.87 -4.09 -1.94", "Ti 2.86 1.60 0.20", "S 4.28 0.48 1.62", "S 2.48 -0.30 -1.28", "Ti 0.79 4.70 0.20", "S 2.53 3.49 1.53", "S 0.68 2.17 -0.97", "Ti 4.36 -1.49 0.19", "S 4.08 -3.35 -1.37", "S 4.29 2.47 -1.31", "S -4.22 -2.45 1.39", "Ti -4.44 1.56 -0.06", "S -1.98 0.29 1.19", "S -4.22 -0.47 -1.43", "Ti -0.78 -4.56 -0.32", "Ti -2.76 -1.67 -0.11", "S -0.44 -2.25 0.56", "S -2.62 -3.47 -1.59"]}, "run_times": ["relaxation with r²SCAN+rVV10 in our DFT code (3 atoms): 6 s on 8 vCPUs (AMD EPYC).", "starting structures, relaxed by the learned potential PET-MAD-S 1.6 (46 atoms): 52 s on 4 vCPUs (AMD EPYC).", "r²SCAN+rVV10 relaxations in our DFT code, with searches for lower electronic states, 43 runs (46 to 47 atoms): 158 to 2,597 s each on 16 vCPUs (AMD EPYC, AMD EPYC 9755, Intel Xeon).", "a search for resting places and paths, by the learned potential PET-MAD-S 1.6 (47 atoms): 1,506 s on 8 vCPUs (AMD EPYC).", "r²SCAN+rVV10 climbing elastic band in our DFT code, with a search for lower electronic states at its top, 21 runs (47 atoms): 982 to 6,434 s each on 16 vCPUs (AMD EPYC, Intel Xeon).", "single points in our DFT code, with searches for lower electronic states, by r²SCAN+rVV10, rev-vdW-DF2, RPBE, 5 runs (1 to 47 atoms): 34 to 1,341 s each on 16 vCPUs (AMD EPYC).", "HSE06+rVV10 single point in our DFT code, started from r²SCAN+rVV10's, with searches for lower electronic states, 3 runs (47 atoms): 59 to 105 s each on one H100.", "single points in our DFT code, with searches for lower electronic states, by r²SCAN+rVV10 (46 atoms): 319 s on 16 vCPUs (Intel Xeon).", "HSE06+rVV10 single point in our DFT code, started from r²SCAN+rVV10's, with searches for lower electronic states, 2 runs (1 to 46 atoms): 14 to 56 s each on one H200.", "r²SCAN+rVV10 relaxation of the solid metal in our DFT code (1 atoms): 15 s on 8 vCPUs (AMD EPYC)."]}